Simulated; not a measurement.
{"formula": "Mg3ZnCl8", "space_group": "R-3m", "property": "spin–orbit splittings at the band edges", "method": {"name": "r²SCAN with spin–orbit coupling", "program": "dft", "known_error": "In our tests on 11 semiconductors with no atom heavier than tellurium, r²SCAN's split-off energies were typically 5% under the measured ones (in Carrier and Wei, arXiv:cond-mat/0403409), while its gaps are usually too narrow, and its spin splittings have had only one test against measurement (Sakano et al., arXiv:1205.3005)."}, "notes": ["The bands, and so the gap, were made self-consistent with spin–orbit coupling, with no atom moved.", "The crystal has an inversion, which with time reversal keeps every level twofold, so no band's spins are split.", "Coordinates of k are in the reciprocal axes of the conventional cell.", "The remaining notes are on the crystal's structure and ground state.", "The gap of a halide in r²SCAN+rVV10 is typically 25 to 35% too narrow, by our tests."], "values": {"r²SCAN_gap_without_the_coupling_eV": 5.0, "r²SCAN_gap_with_the_coupling_eV": 5.0, "valence_top_at": "near k = (0, 0.42, 0.83)", "conduction_bottom_at": "Γ", "valence_spin_splitting_meV": 0, "valence_spin_splitting_coefficient_α_eV_Å": 0, "conduction_spin_splitting_meV": 0, "conduction_spin_splitting_coefficient_α_eV_Å": 0}, "structure": {"cell": {"a": 7.2, "c": 17.504}, "sites": [["Mg", "9d", 0.5, 0, 0.5], ["Zn", "3b", 0, 0, 0.5], ["Cl", "6c", 0, 0, 0.2449], ["Cl", "18h", 0.1647, 0.8353, 0.5781]], "relaxed_in": "r²SCAN+rVV10", "starting_structure": "a calculated one from the Alexandria database"}, "ground_state": {"method": "r²SCAN+rVV10", "program": "dft", "energy_above_hull_meV_per_atom": 7, "magnetic_order": "none"}, "notes_on_the_results": {"notes": ["Without the coupling, neither edge is a threefold level that lies clear of the other bands, so no split-off energy is given.", "The remaining notes are on the crystal's structure and ground state.", "The crystal's relaxation began in space group C2/m with 12 atoms in the primitive cell, and ended within 0.03 Å of the higher symmetry of space group R-3m."]}, "run_times": {"this_property": ["r²SCAN single point, 2 runs (12 atoms): 15 s (48 k-points) and 26 s (144 k-points) on 4 vCPUs (Intel Xeon).", "r²SCAN single point with band energies (12 atoms, 48 k-points, bands at 77 k-points): 6 s on 16 vCPUs (Intel Xeon).", "r²SCAN single point with band energies (12 atoms, 48 k-points, bands at 32 k-points): 23 s on 4 vCPUs (Intel Xeon).", "r²SCAN+SOC single point with band energies (12 atoms, 48 k-points, with a search for the band edges over many further k-points): 20 s on 16 vCPUs (Intel Xeon).", "Together these used 11 vCPU-minutes."]}}